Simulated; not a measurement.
{"property": "core-level binding energies and their shifts (XPS)", "surface": "dried amorphous SiO₂, with strained, exposed Si and 1.4 free OH per nm²", "species": "HCOOH (formic acid), adsorbed whole. 1 of its O is bonded to 1 Si of the surface.", "structure_from": "r²SCAN+rVV10 in our DFT code relaxed it, after a search with a learned potential. It's the lowest structure found in which the adsorbate stays whole, but the search also met a lower product of a reaction.", "series": ["Core levels after adsorption of the carboxylic acids, RCOOH, on dried amorphous SiO₂, with strained, exposed Si and 1.4 free OH per nm², changing the group R", "Core levels after adsorption of HCOOH on amorphous SiO₂, changing how the surface is ended"], "slab": "The slab was cut from a glass that the learned potential PET-MAD-S 1.6 quenched from the melt, and that r²SCAN+rVV10 relaxed to zero stress. Its lower part is held, and the cut bonds there are capped with H or OH. That potential chose which silanols to condense, and annealed the top, and r²SCAN+rVV10 then chose among several forms. Here its cell has 60 O, 29 Si, 10 H and C in all, on 1.45 nm², which makes 0.69 of the added species per nm². This is one patch of 1.5 nm² of one glass, whose sites differ from each other and from other patches'. It has strained small rings, and hollows about 5 Å deep. Its two silanols are a vicinal pair, with no hydrogen bond. One top Si is strongly flattened, and may be unusually reactive. The clean face is metastable, as a rearranged form of a slab of 95 atoms lies about 2.4 eV lower in r²SCAN+rVV10.", "definition": "A binding energy is the energy that takes one electron out of that atom's core shell, with the other electrons relaxed and the nuclei held, as in the main line of an X-ray photoelectron spectrum (XPS). It counts from the clean face's vacuum level, with the substrate's own lines held where they are on the clean face, as spectra are aligned in practice. A measured spectrum counts from the sample's Fermi level, and so lies several eV lower, so it's the distances between the lines here, the substrate's included, that compare with one. A shift is this line less the other, so that a positive one is a higher binding energy. Its initial-state part is the change in the depth of the shell's Kohn–Sham level without a hole, and its final-state part is the rest, which is negative where the hole is better screened. Satellites, multiplets and vibrations are left out.", "method": "Plane-wave PAW DFT in VASP 6.6.1, in r²SCAN, HSE06 and PBEsol, all on that one structure, with a cutoff of 450 eV, real-space projectors, Gaussian smearing of 0.05 eV, the Γ point, and the Coulomb kernel cut off across the vacuum. The PAW files are O, Si_GW, H and C. Each energy is the difference of two self-consistent total energies, with and without the hole (ΔSCF). The hole is spherical and has no spin, and the rest of the core is frozen. The runs have no spin. The electron leaves the slab. Our own classical correction turns the thin slab, with a hole in every cell, into a thick solid with one hole. It treats the hole as a charge in a layered dielectric (after Komsa and Pasquarello, Phys. Rev. Lett. 110, 095505, 2013), whose permittivity is the slab's own answer to a field in r²SCAN. With a hole the bands' fillings are held, with few or no empty bands, so VASP's warnings of too few bands and of their order are expected. The energy is minimised until a step gains under 3 meV, or for at most 16 steps (twice, if those still gain over 30), in PBEsol from the ground state's orbitals, and then in each other functional from the last one's. That aims at the state which grows out of the ground state, though where the hole pulls an empty level down, electrons can drift into it. Charges are Bader's, from critic2, and count the hole's own. They're only a rough guide to a shift, since a hole makes its atom's basin swell, and the border between two atoms of one element moves easily. So a species' gain of Bader electrons overstates what the hole draws from the slab, most of all where its atom is bonded to the surface. A bond here is a distance within about 0.4 Å of the sum of two covalent radii.", "scale": "The calculation gives only differences, so each functional is made to match one measured line of each element, which no shift depends on: O 1s at 539.9 eV in H2O gas (as given by Ozaki et al., 2016); C 1s at 290.84 eV in CH4 gas (as given by Wang and Chong, 2025); Si 2p3/2 at 107.1 eV in SiH4 gas (our estimate from the 107.3 eV that Ozaki et al., 2016 give for Si 2p, which we take for the doublet's centre).", "known_errors": "Our lab check was on OH, water and small molecules on oxides, half of them on TiO₂. r²SCAN missed 14 measured shifts between two lines of one element in one sample by 0.30 eV on average, or 11% of their mean size (HSE06 by 0.31 eV and PBEsol by 0.29 eV), and by 1.1 at most, and had the right sign in 14 of the 14 of 0.2 eV or more. It missed 4 distances between lines of unlike elements by 0.34 eV on average, or 0.16% (HSE06 by 0.26 eV and PBEsol by 0.53 eV), and by 0.5 at most. That met our own marks. It had no case like this one, with such a species on this sort of substrate, so these values' errors may be larger. On the molecules by which we chose the PAW files, r²SCAN's shifts differed on average from those of all-electron PySCF, whose whole core relaxes, by 0.03 eV for O (2%; 8 molecules; 0.05 eV in the final-state part alone), 0.05 eV for C (1%; 10 molecules; 0.03 eV in the final-state part alone) and 0.18 eV for Si (7%; 6 molecules; 0.11 eV in the final-state part alone). In tests on a few insulators and semiconductors, a line moved by 0.03 eV on average and 0.16 at most with the holes twice as far apart, at the same coverage (21 holes, in PBEsol); by 0.03 eV on average and 0.10 at most with a thicker slab (9 holes, in PBEsol); by 0.01 eV on average and 0.08 at most with a finer k-mesh (15 holes, in PBEsol); by 0.03 eV on average and 0.13 at most with a cutoff of 600 eV and exact projectors (9 holes, in r²SCAN). Between our thin slabs of one compound, the distance of the substrate's own lines from each other varies by up to about 0.4 eV (0.7 in SrTiO₃). No shift of a surface species from a free molecule was checked against measurements, and such a one also has the error of the face's vacuum level. The lines are for this coverage, and include the field of the species in the other cells. In three PBEsol tests outside metals, a quarter of the coverage moved a line by 0.14 to 0.37 eV, or 14 to 27% of the species' change to the vacuum level. A line also depends on its structure: bonds 0.02 Å shorter moved one molecule's Hf 4f by 0.22 eV.", "substrate": {"about": "Its own lines are of a hole on one atom near the clean slab's middle, which is only 5 Å under its outermost atoms, moved by their initial-state shifts to the mean of that element's atoms there.", "binding_energy_eV": {"Si 2p3/2": {"r²SCAN": 108.81, "HSE06": 108.85, "PBEsol": 108.57}, "O 1s": {"r²SCAN": 538.17, "HSE06": 538.16, "PBEsol": 538.18}}, "standard_deviation_of_those_atoms'_levels_in_r²SCAN_eV": {"Si": 0.18, "O": 0.16}, "electronic_permittivity_in_the_slab's_middle_in_r²SCAN": 2.3, "change_of_the_vacuum_level_from_the_clean_face's_in_r²SCAN_eV": -1.12}, "lines": [{"line": "O 1s", "atom": "O1", "which_is": "O in HCOOH, bonded to C, and to Si of the surface", "atoms_like_it_with_itself": 1, "bond_lengths_ang": {"C": [1.24], "surface Si": [1.87]}, "height_over_the_clean_face's_outermost_heavy_atom_ang": 0.2, "doubt": "Its energy was slow to settle, probably as electrons drifted into a level that the hole pulls down. So every functional's value may include some or all of that transfer, and a measured line may be split, or lie higher. ", "binding_energy_eV": {"r²SCAN": 540.96, "HSE06": 541.02, "PBEsol": 540.91}, "shifts": [{"from": "the substrate's own line", "eV": {"r²SCAN": 2.79, "HSE06": 2.86, "PBEsol": 2.74}, "initial-state_part_in_r²SCAN_eV": 2.72, "final-state_part_in_r²SCAN_eV": 0.07}, {"from": "free HCOOH's O bonded to C", "eV": {"r²SCAN": 2.08, "HSE06": 2.15, "PBEsol": 1.95}, "initial-state_part_in_r²SCAN_eV": 3.38, "final-state_part_in_r²SCAN_eV": -1.3}], "in_r²SCAN": {"bader_charge_without_and_with_the_hole_e": [-1.28, -0.75], "species'_gain_of_bader_electrons_with_the_hole": 0.23, "correction_for_the_hole's_images_already_included_eV": 2.33}}, {"line": "C 1s", "atom": "C2", "which_is": "C in HCOOH, bonded to H and 2 O", "atoms_like_it_with_itself": 1, "bond_lengths_ang": {"H": [1.09], "O": [1.24, 1.3]}, "height_over_the_clean_face's_outermost_heavy_atom_ang": 0.7, "rerun": "So r²SCAN and HSE06 were run again from r²SCAN's own ground state, which stops sooner, with less of that transfer, and those are the values here. Where a transfer is real, the first value may be the better one. PBEsol's correction for the images takes the new dipole too. At first r²SCAN gave 296.26 eV.", "doubt": "Its energy was slow to settle, probably as electrons drifted into a level that the hole pulls down. So every functional's value may include some or all of that transfer, and a measured line may be split, or lie higher. ", "binding_energy_eV": {"r²SCAN": 296.57, "HSE06": 297.08, "PBEsol": 296.14}, "shifts": [{"from": "free HCOOH's C bonded to H and 2 O", "eV": {"r²SCAN": 0.84, "HSE06": 1.17, "PBEsol": 0.55}, "initial-state_part_in_r²SCAN_eV": 2.92, "final-state_part_in_r²SCAN_eV": -2.08}], "in_r²SCAN": {"bader_charge_without_and_with_the_hole_e": [1.6, 0.47], "species'_gain_of_bader_electrons_with_the_hole": 0.57, "correction_for_the_hole's_images_already_included_eV": 2.19}}, {"line": "O 1s", "atom": "O3", "which_is": "O in HCOOH, bonded to H and C", "atoms_like_it_with_itself": 1, "bond_lengths_ang": {"H": [0.97], "C": [1.3]}, "height_over_the_clean_face's_outermost_heavy_atom_ang": 1.9, "doubt": "Its energy was slow to settle, probably as electrons drifted into a level that the hole pulls down. So every functional's value may include some or all of that transfer, and a measured line may be split, or lie higher. ", "binding_energy_eV": {"r²SCAN": 542.6, "HSE06": 542.71, "PBEsol": 542.48}, "shifts": [{"from": "the substrate's own line", "eV": {"r²SCAN": 4.43, "HSE06": 4.55, "PBEsol": 4.3}, "initial-state_part_in_r²SCAN_eV": 3.72, "final-state_part_in_r²SCAN_eV": 0.71}, {"from": "free HCOOH's O bonded to H and C", "eV": {"r²SCAN": 1.85, "HSE06": 1.96, "PBEsol": 1.71}, "initial-state_part_in_r²SCAN_eV": 2.77, "final-state_part_in_r²SCAN_eV": -0.92}], "in_r²SCAN": {"bader_charge_without_and_with_the_hole_e": [-1.17, -0.69], "species'_gain_of_bader_electrons_with_the_hole": 0.22, "correction_for_the_hole's_images_already_included_eV": 2.45}}, {"line": "Si 2p3/2", "atom": "Si4", "which_is": "surface Si bonded to 4 O, and to O of the species", "atoms_like_it_with_itself": 1, "bond_lengths_ang": {"O": [1.69, 1.71, 1.74, 1.74], "species O": [1.87]}, "height_over_the_clean_face's_outermost_heavy_atom_ang": -1.5, "binding_energy_eV": {"r²SCAN": 109.67, "HSE06": 109.76, "PBEsol": 109.38}, "shifts": [{"from": "the substrate's own line", "eV": {"r²SCAN": 0.86, "HSE06": 0.91, "PBEsol": 0.81}, "initial-state_part_in_r²SCAN_eV": 1.05, "final-state_part_in_r²SCAN_eV": -0.19}], "in_r²SCAN": {"bader_charge_without_and_with_the_hole_e": [3.22, 3.34], "correction_for_the_hole's_images_already_included_eV": 2.17}}], "agreement_of_the_functionals": {"shifts_whose_sign_they_agree_on": 6, "shifts_whose_sign_they_disagree_on": 0, "their_mean_span": "0.25 eV, or 12% of the shifts' mean size"}, "clean_face's_top_atoms'_binding_energies_in_r²SCAN_eV": ["O bonded to H and Si, 0.3 Å deep: 538.64", "Si bonded to 4 O, 1.1 Å deep: 109.34", "O bonded to 2 Si, 1.6 Å deep: 537.91"], "structure": {"about": "In Å, with z along the outward normal. The atoms with lines are numbered, and the rest of the species and the slab's nearest atoms follow.", "cell_ang": [[12.048, 0.0, 0.0], [-0.184, 12.041, 0.0], [0.0, 0.0, 23.0]], "atoms": ["O1 0.00 0.00 0.00", "C2 -0.10 -1.12 0.51", "O3 0.34 -1.37 1.70", "Si4 -0.65 0.26 -1.73", "H 0.75 -0.56 2.07", "H -0.57 -1.97 0.01", "O 0.39 1.23 -2.64", "O -1.35 1.70 -1.15", "O 0.31 -1.13 -2.17", "O -2.15 -0.60 -1.57", "O -1.95 0.71 -4.07", "Si -2.69 2.50 -1.49", "Si 0.45 1.96 -4.06", "Si -3.76 -0.21 -1.77", "Si 1.49 -1.60 -3.19", "O -1.79 -1.91 -3.99", "O -3.88 1.34 -1.21", "Si -2.74 -0.68 -4.38"]}, "run_times": ["the ground state of a slab in VASP, in PBEsol and then r²SCAN and then HSE06, with its answer to a field (100 atoms): 811 s on 16 vCPUs (AMD EPYC).", "a core hole of a slab in VASP, in PBEsol and then r²SCAN and then HSE06, 4 runs (100 atoms): 460 to 882 s each on 16 vCPUs (AMD EPYC).", "a core hole of a slab in VASP, in r²SCAN and then HSE06 (100 atoms): 918 s on 16 vCPUs (AMD EPYC)."]}